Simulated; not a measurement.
{"formula": "GaSbO3", "space_group": "Cc", "property": "Bader charges", "method": {"name": "r²SCAN, with Bader's analysis of the density", "program": "our DFT code", "known_error": "In our tests on over 100 crystals, our DFT code's and VASP's mean charges of an element differed by 0.01 e in the median, and by about 0.3 e at most, in perchlorates, where our DFT code's match a calculation with all the electrons."}, "notes": ["A Bader charge is not an oxidation state: in a salt it's usually smaller, and in an alloy it also counts how the atoms share the space.", "Our own script averages the atoms' charges, and gives any maximum of the density on a bond between two like atoms of a non-metal or metalloid to those atoms.", "The values leave out spin–orbit coupling.", "The remaining notes are on the crystal's structure and ground state.", "The gap in r²SCAN is typically 20 to 30% too narrow, by our tests."], "structure": {"cell": {"a": 10.311, "b": 5.577, "c": 5.549, "beta": 111.82}, "sites": [["Ga", "4a", 0, 0.1731, 0], ["Sb", "4a", 0.2072, 0.3154, 0.633], ["O", "4a", 0.0574, 0.085, 0.3465], ["O", "4a", 0.0766, 0.4371, 0.9093], ["O", "4a", 0.3078, 0.3545, 0.3731]], "relaxed_in": "r²SCAN", "starting_structure": "a calculated one from the Alexandria database"}, "values": {"mean_charges_e": {"Ga": 1.96, "Sb": 1.99, "O": -1.32}, "mean_basin_volumes_Å3": {"Ga": 9.1, "Sb": 20.4, "O": 14.9}}, "ground_state": {"method": "r²SCAN", "program": "our DFT code", "energy_above_hull_meV_per_atom": 67, "magnetic_order": "none"}, "run_times": {"this_property": ["Our DFT code, r²SCAN single point with Bader charges (10 atoms, 280 k-points): 25 s on 4 vCPUs (AMD EPYC)."]}}